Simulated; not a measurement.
{"formula": "LaYS3", "space_group": "Pnma", "property": "lattice thermal conductivity", "of": {"temperature_K": 600}, "method": {"name": "the phonons' Boltzmann equation with three-phonon, four-phonon and isotope scattering, and wave-like tunnelling between branches, on forces from r²SCAN+rVV10", "program": "The DFT code, phono3py 4.13 and FourPhonon 1.3, with our own scripts for the force constants", "known_error": "In our test of r²SCAN near 300 K on 7 crystals with such strongly damped phonons, it was typically a factor of 1.4 from the measured value, and mostly too low."}, "notes": ["La and Y are ordered here on sites with like surroundings, over which a real sample may mix them at random. The conductivity is the ordered model's. Scattering by disorder is left out, so the disordered alloy's may be several times lower, above all where it mixes unlike masses.", "The conductivity is a mean over directions, for the perfect lattice as it is at 0 K, whether or not that survives to this temperature.", "The force constants were fitted to the forces in 70 randomly displaced supercells, with Born charges found by perturbation theory with r²SCAN.", "The strongest bonds set the cubic forces' share, which says little of a loosely held atom.", "The carriers' medians are weighted by the heat that each mode carries, and that of the free path needn't be the product of the other two. These medians follow whichever modes still carry the heat, so more scattering can raise them.", "Branches are counted from the lowest at each wavevector.", "The phonons' mesh has 315 wavevectors, and a listed mode's share of the heat is that of all its equivalent wavevectors together. The modes nearest Γ also stand for the longer waves that the mesh misses, so their shares, and those of the lowest frequencies, depend on the mesh. The four-phonon rates are sampled at random, so the lifetime and share of a mode that is scattered mostly that way can be far off.", "Tunnelling between branches is in the conductivity, and is left out of the shares of the heat and of the medians.", "An element's sites are numbered in the order in which the structure lists them.", "Wavevectors q are in the reciprocal axes of the conventional cell.", "The remaining notes are on the crystal's structure and ground state.", "The gap in r²SCAN+rVV10 is typically 20 to 30% too narrow, by our tests."], "caution": "Some of these results are doubtful; see the notes after them.", "structure": {"cell": {"a": 7.423, "b": 9.981, "c": 6.764}, "sites": [["La", "4c", 0.0918, 0.25, 0.4653], ["Y", "4a", 0, 0, 0], ["S", "4c", 0.4458, 0.25, 0.6426], ["S", "8d", 0.1869, 0.5704, 0.6777]], "relaxed_in": "r²SCAN+rVV10", "starting_structure": "a guess, made by putting other elements into another crystal's structure, and relaxing or resizing it with learned potentials"}, "values": {"conductivity_W_per_m_K": 0.75, "conductivity_by_axis_W_per_m_K": {"a": 0.82, "b": 0.74, "c": 0.7}, "isotopically_pure_conductivity_W_per_m_K": 0.75, "conductivity_in_100_nm_grains_W_per_m_K": 0.7, "conductivity_by_axis_within_one_100_nm_grain_W_per_m_K": {"a": 0.75, "b": 0.71, "c": 0.64}, "frequency_below_which_heat_is_carried_in_100_nm_grains_cm-1": {"50%": 54, "90%": 189}, "percent_of_heat_by_the_lowest_three_branches_in_100_nm_grains": 44, "lattice_thermal_diffusivity_mm2_per_s": 0.46, "isochoric_heat_capacity_MJ_per_m3_K": 1.62, "heat_carriers": {"median_free_path_nm": 2.6, "median_speed_km_per_s": 2.0, "median_lifetime_ps": 1.5, "percent_of_heat_capacity_that_carries_half_the_heat": 1.4}, "frequency_below_which_heat_is_carried_cm-1": {"50%": 47, "90%": 180}, "percent_of_heat_by_frequency_cm-1": {"0 to 25": 26, "25 to 50": 26, "50 to 75": 13, "75 to 100": 6, "100 to 125": 9, "125 to 150": 4, "150 to 175": 5, "175 to 200": 3, "200 to 225": 2, "over 225": 5}, "percent_of_heat_by_branch": {"1": 15, "2": 23, "3": 11, "4": 6, "5": 3, "6": 2, "7 to 60": 38}, "modes_that_carry_the_most_heat": [{"branch": 2, "at": "q = (1/7, 0, 1/9)", "equivalent_wavevectors": 4, "frequency_cm-1": 22, "speed_km_per_s": 2.5, "lifetime_ps": 23, "percent_of_heat": 5.5}, {"branch": 3, "at": "q = (0, 0, 1/9)", "equivalent_wavevectors": 2, "frequency_cm-1": 25, "speed_km_per_s": 4.5, "lifetime_ps": 9.6, "percent_of_heat": 3.6}, {"branch": 1, "at": "q = (1/7, 0, 0)", "equivalent_wavevectors": 2, "frequency_cm-1": 19, "speed_km_per_s": 2.8, "lifetime_ps": 17, "percent_of_heat": 3.2}, {"branch": 2, "at": "q = (0, 1/5, 0)", "equivalent_wavevectors": 2, "frequency_cm-1": 19, "speed_km_per_s": 2.9, "lifetime_ps": 14, "percent_of_heat": 2.9}, {"branch": 4, "at": "q = (1/7, 0, 1/9)", "equivalent_wavevectors": 4, "frequency_cm-1": 46, "speed_km_per_s": 5.1, "lifetime_ps": 2.2, "percent_of_heat": 2.2}, {"branch": 1, "at": "q = (0, 1/5, 1/9)", "equivalent_wavevectors": 4, "frequency_cm-1": 20, "speed_km_per_s": 2.1, "lifetime_ps": 13, "percent_of_heat": 2.2}, {"branch": 2, "at": "q = (1/7, 0, 0)", "equivalent_wavevectors": 2, "frequency_cm-1": 19, "speed_km_per_s": 2.8, "lifetime_ps": 11, "percent_of_heat": 2.1}, {"branch": 2, "at": "q = (0, 1/5, 1/9)", "equivalent_wavevectors": 4, "frequency_cm-1": 25, "speed_km_per_s": 2.7, "lifetime_ps": 7.5, "percent_of_heat": 2.1}], "heat_capacity_weighted_anharmonic_linewidth_percent_of_frequency": 7.4, "cubic_forces_at_classical_thermal_displacements_percent_of_harmonic": 25, "four_phonon_percent_of_heat_carrying_phonons_scattering": 28, "tunnelling_percent_of_conductivity": 42}, "ground_state": {"method": "r²SCAN+rVV10", "program": "dft", "energy_above_hull_meV_per_atom": 26, "magnetic_order": "none"}, "notes_on_the_results": {"notes": ["The conductivity would be 36% higher without four-phonon scattering, and unchanged in the relaxation-time approximation.", "Our own correction for the longest sound waves, which phono3py's mesh samples poorly, gives 8% of the conductivity.", "The grains' walls are taken to scatter every phonon. The conductivity in grains includes 0.32 W/(m K) of tunnelling, which was calculated again with the walls' scattering added to the modes' widths. The values by axis within one grain include tunnelling.", "Tunnelling isn't calculated again for the mean values without four-phonon scattering and with one isotope of each element, but is held at 0.32 W/(m K).", "By the fitted force constants, the lowest optical mode at Γ is 37 cm⁻¹, with 44% of its kinetic energy on La, 37% on S (35% on S2) and 18% on Y; and the lowest mode of the waves that double the cell, at q = (1/2, 0, 1/2), is 26 cm⁻¹, moving the atoms mostly along b, with 60% of its kinetic energy on La, 28% on S (27% on S2) and 12% on Y. Under 40 cm⁻¹ the fit can be off by tens of cm⁻¹, and can hide a weak instability. A mode can be low because its atoms are heavy, so these shares needn't show which atom is held most loosely.", "At 600 K its phonons are strongly damped. Heat then also shifts their frequencies, which is left out, and can change the value by a third or more.", "A separate calculation of its harmonic spectrum, by frozen waves, found no imaginary mode at its own wavevectors.", "The remaining notes are on the crystal's structure and ground state.", "The crystal lies 26 meV per atom above another structure of this formula, one from the Materials Project in space group P2_1/m."]}, "run_times": {"this_property": ["Drawing of randomly displaced supercells: 2 s on 4 vCPUs (AMD EPYC).", "r²SCAN+rVV10 single point, 74 runs: from 10 s (60 atoms, 2×2×2 k-mesh) to 96 s (100 atoms, 6 k-points) on 16 vCPUs, summing to 39 min.", "r²SCAN DFPT permittivity and Born charges with their ground state (20 atoms, 36 k-points, further k-points of its own for the field's response): 91 s on 16 vCPUs (Intel Xeon).", "phono3py and FourPhonon, phonon Boltzmann transport with three-phonon scattering and randomly sampled four-phonon processes, after a fit of force constants to given forces (20 atoms, 315 three-phonon q-points): 4.7 min on 16 vCPUs (AMD EPYC).", "Together these used 12 vCPU-hours."]}}